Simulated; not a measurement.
{"material": "amorphous Al₀.₅Pr₀.₅O₁.₂₉N₀.₁₄ on 4H-SiC", "family": "amorphous insulators on GaN and silicon carbide", "design": {"channel": "4H-SiC", "host": "Al", "guest": "Pr", "share": 0.5, "nitrogen": 0.1}, "what": "one cell of amorphous Al₀.₅Pr₀.₅O₁.₂₉N₀.₁₄", "formula": "Al22Pr22N6O57", "method": "Quenched from the melt with the learned potential PET-MAD, which also gave the vibrations, and relaxed with its cell in r²SCAN (our DFT code). The gap with vibrations is from one snapshot, so its difference from the gap at rest is noisy. A gap is at Γ. It passes over one filled level for every 20 anions, and up to as many empty ones that are spread over fewer than ten atoms. The optical permittivity is from r²SCAN in VASP.", "check_against_measurements": {"summary": "Barriers for holes were compared with 18 photoemission values from three groups, mostly of simple oxides on GaN. A change of insulator within one group's values was 0.63 eV off, against 1.03 eV for predicting no change, but among the metal oxides alone it was hardly better than predicting no change. Barriers for electrons failed the same check (1.6 eV off, no better than no change), and oxynitrides, the interface's own dipole and the other properties are unchecked.", "properties": {"barrier for holes": {"bar": "missed, with an error in a change of 0.63 eV, where 0.5 was allowed and predicting no change gives 1.03", "least_change_taken_as_resolved": "0.65 eV"}}, "failed": {"barrier for electrons": "an error in a change of 1.63 eV, against a bar of 0.50 and 1.60 for predicting no change"}}, "known_limit": "Against 12 measured cases on GaN and SiC, ten of this method's conduction edges were within about 0.8 eV, as often high as low. MgO's was about 3 eV too low, and that of an oxide of Al and Ti 1.5 eV too high. So a change in the barrier for electrons between insulators was no better than predicting none. Where our DFT code holds a lanthanide's 4f shell in the core, it uses pslibrary's PAW files with an added f projector. That projector was set by agreement with VASP, so a repeat in VASP isn't wholly independent.", "caveats": ["The learned potential treated Pr as La. DFT has Pr with its 4f shell in the core, so the edges leave out any 4f levels.", "By our own rule, a cell is partly crystallised if its cations' strongest Bragg peak is over half a perfect crystal's. Glassy ones have 0.15 to 0.4 of it, and some lie between.", "The hybrid's gaps of these glasses can miss those of real films by about 2 eV either way. Silica's is 9.9 eV against a measured 8.9 (Afanas'ev and Stesmans, 2000), and MgO's barriers on GaN are 2.3 eV for holes and 0.1 for electrons, against a measured 1.2 and 2.8 (Supardan and colleagues, 2019)."], "quench_ps": 13.8, "partly_crystallised": false, "density_g_cm3": 4.982, "optical_permittivity_zz": 3.687, "gap_ev": {"r2scan": 3.164, "hse06": 3.991, "dielectric_dependent_pbe0": 4.883, "dielectric_dependent_pbe0_with_vibrations": 4.773}, "cations": {"Al": {"anions_around": 4.136, "median_bond_angstrom": 1.796}, "Pr": {"anions_around": 6.591, "median_bond_angstrom": 2.478}}, "largest_force_left_ev_angstrom": 0.027, "structure_from_learned_potential": {"lattice_angstrom": [[11.675, 0.0, 0.0], [0.0, 11.675, 0.0], [0.0, 0.0, 11.675]], "sites_fractional": [["O", 0.3613, 0.4158, 0.2999], ["Pr", 0.1737, 0.0282, 0.7585], ["Pr", 0.9401, 0.8447, 0.9513], ["O", 0.4192, 0.5306, 0.7138], ["Al", 0.753, 0.9135, 0.1417], ["Al", 0.082, 0.2489, 0.596], ["Al", 0.9012, 0.6155, 0.7634], ["Al", 0.0586, 0.182, 0.3731], ["Al", 0.4842, 0.9719, 0.2075], ["Al", 0.6858, 0.6876, 0.9492], ["O", 0.8249, 0.0065, 0.0399], ["O", 0.4089, 0.8541, 0.2523], ["O", 0.3952, 0.2258, 0.0781], ["O", 0.8864, 0.9413, 0.7362], ["O", 0.5589, 0.3022, 0.929], ["O", 0.3472, 0.6311, 0.4205], ["O", 0.9903, 0.2593, 0.9593], ["Al", 0.4305, 0.4095, 0.4356], ["O", 0.2554, 0.6176, 0.1939], ["O", 0.8744, 0.8282, 0.5132], ["O", 0.3365, 0.9431, 0.5258], ["O", 0.6606, 0.1109, 0.8423], ["O", 0.0143, 0.6809, 0.0324], ["Al", 0.4265, 0.3433, 0.9918], ["O", 0.3172, 0.4463, 0.5403], ["O", 0.0492, 0.0115, 0.9079], ["O", 0.6693, 0.4489, 0.2499], ["O", 0.9472, 0.1089, 0.2874], ["O", 0.2303, 0.0737, 0.134], ["N", 0.6293, 0.8966, 0.4757], ["O", 0.0812, 0.4031, 0.6253], ["O", 0.9805, 0.6648, 0.3078], ["Pr", 0.0987, 0.4882, 0.2075], ["Pr", 0.9196, 0.6015, 0.4897], ["Pr", 0.8806, 0.12, 0.852], ["Pr", 0.9853, 0.9029, 0.3248], ["O", 0.1387, 0.4686, 0.0107], ["N", 0.5443, 0.5038, 0.4867], ["O", 0.2111, 0.2131, 0.6849], ["Pr", 0.8214, 0.6537, 0.2032], ["O", 0.436, 0.2618, 0.4718], ["Al", 0.2042, 0.6672, 0.4352], ["Pr", 0.6951, 0.9555, 0.6604], ["O", 0.491, 0.9423, 0.7017], ["O", 0.1238, 0.5358, 0.4196], ["O", 0.7867, 0.3041, 0.8183], ["O", 0.2733, 0.8304, 0.7369], ["Pr", 0.372, 0.5903, 0.9098], ["Al", 0.1723, 0.4237, 0.5066], ["O", 0.5543, 0.7029, 0.878], ["Pr", 0.1189, 0.3497, 0.8386], ["Al", 0.3897, 0.8525, 0.6349], ["Al", 0.3818, 0.5372, 0.2076], ["O", 0.8205, 0.5386, 0.6603], ["O", 0.0953, 0.2718, 0.248], ["Pr", 0.8111, 0.2974, 0.6042], ["Pr", 0.6277, 0.1389, 0.0455], ["O", 0.6965, 0.134, 0.5813], ["Al", 0.3683, 0.5947, 0.5767], ["O", 0.6904, 0.5612, 0.0376], ["O", 0.7949, 0.4212, 0.4414], ["Pr", 0.2359, 0.815, 0.154], ["Pr", 0.614, 0.5657, 0.6678], ["O", 0.3293, 0.3662, 0.876], ["N", 0.0061, 0.7233, 0.7045], ["O", 0.7379, 0.7929, 0.0457], ["Pr", 0.0382, 0.1095, 0.1035], ["Al", 0.6423, 0.2613, 0.8119], ["O", 0.9657, 0.2259, 0.4876], ["O", 0.1733, 0.8092, 0.3923], ["Al", 0.0788, 0.5855, 0.9405], ["O", 0.0457, 0.9037, 0.1366], ["N", 0.7328, 0.655, 0.4035], ["O", 0.4567, 0.722, 0.5991], ["Al", 0.6723, 0.5078, 0.3942], ["Al", 0.1965, 0.9397, 0.473], ["Pr", 0.8402, 0.4074, 0.9849], ["Al", 0.1646, 0.7139, 0.7181], ["Al", 0.7514, 0.8166, 0.4163], ["Al", 0.9639, 0.8585, 0.634], ["O", 0.991, 0.2013, 0.7115], ["O", 0.0896, 0.932, 0.583], ["O", 0.9066, 0.4511, 0.1736], ["Pr", 0.303, 0.2141, 0.2863], ["Al", 0.3345, 0.0967, 0.032], ["O", 0.5964, 0.343, 0.6947], ["O", 0.4484, 0.0003, 0.0616], ["Pr", 0.8338, 0.3005, 0.2774], ["O", 0.3263, 0.7724, 0.9868], ["N", 0.4469, 0.4748, 0.0718], ["O", 0.7978, 0.6844, 0.8492], ["O", 0.1556, 0.0586, 0.3877], ["Al", 0.5856, 0.5136, 0.1387], ["Pr", 0.5168, 0.0726, 0.4823], ["O", 0.1832, 0.6239, 0.8382], ["O", 0.9725, 0.5147, 0.8548], ["O", 0.5135, 0.6146, 0.2283], ["Pr", 0.4456, 0.8884, 0.8934], ["O", 0.6305, 0.9876, 0.1797], ["O", 0.1689, 0.2783, 0.4598], ["Pr", 0.395, 0.3232, 0.6883], ["Pr", 0.5092, 0.7378, 0.387], ["O", 0.4553, 0.0884, 0.2968], ["O", 0.769, 0.2577, 0.0988], ["O", 0.3174, 0.0623, 0.8883], ["O", 0.2221, 0.6569, 0.591], ["N", 0.8063, 0.8494, 0.2708]]}, "structure_after_r2scan": {"lattice_angstrom": [[11.734, -0.031, 0.076], [-0.031, 11.41, -0.063], [0.076, -0.063, 11.676]], "sites_fractional": [["O", 0.3629, 0.415, 0.2996], ["Pr", 0.176, 0.029, 0.7605], ["Pr", 0.9347, 0.8393, 0.9462], ["O", 0.4172, 0.5381, 0.7159], ["Al", 0.7589, 0.9134, 0.1414], ["Al", 0.082, 0.248, 0.5934], ["Al", 0.9014, 0.6107, 0.7594], ["Al", 0.0568, 0.1841, 0.3694], ["Al", 0.4902, 0.9767, 0.2049], ["Al", 0.6874, 0.6825, 0.9492], ["O", 0.8282, 0.0082, 0.0368], ["O", 0.4178, 0.8558, 0.253], ["O", 0.3556, 0.2369, 0.0842], ["O", 0.8771, 0.9399, 0.7337], ["O", 0.5349, 0.2718, 0.9209], ["O", 0.3477, 0.636, 0.4208], ["O", 0.9947, 0.2501, 0.9619], ["Al", 0.4294, 0.4117, 0.4355], ["O", 0.2595, 0.6142, 0.1838], ["O", 0.8835, 0.8221, 0.5091], ["O", 0.3338, 0.9511, 0.5279], ["O", 0.6697, 0.1038, 0.8358], ["O", 0.9821, 0.6634, 0.0296], ["Al", 0.4142, 0.3376, 0.9892], ["O", 0.3171, 0.4493, 0.5421], ["O", 0.0477, 0.0065, 0.9044], ["O", 0.6661, 0.4427, 0.253], ["O", 0.9477, 0.1088, 0.2818], ["O", 0.2355, 0.0475, 0.141], ["N", 0.6342, 0.8998, 0.474], ["O", 0.0809, 0.4054, 0.6265], ["O", 0.9881, 0.6642, 0.2992], ["Pr", 0.1, 0.487, 0.2121], ["Pr", 0.9171, 0.601, 0.4816], ["Pr", 0.8822, 0.119, 0.8514], ["Pr", 0.9906, 0.8963, 0.318], ["O", 0.1193, 0.462, 0.0134], ["N", 0.542, 0.5093, 0.4875], ["O", 0.2114, 0.2155, 0.6833], ["Pr", 0.8244, 0.6506, 0.1983], ["O", 0.4332, 0.263, 0.4766], ["Al", 0.2064, 0.6705, 0.4408], ["Pr", 0.6929, 0.9665, 0.6588], ["O", 0.4903, 0.9515, 0.7001], ["O", 0.1234, 0.5391, 0.4231], ["O", 0.7828, 0.3062, 0.8298], ["O", 0.2763, 0.8353, 0.7408], ["Pr", 0.3732, 0.5933, 0.9142], ["Al", 0.1732, 0.4269, 0.5094], ["O", 0.5554, 0.703, 0.8818], ["Pr", 0.1179, 0.349, 0.8338], ["Al", 0.389, 0.8592, 0.6349], ["Al", 0.3851, 0.5352, 0.2032], ["O", 0.8221, 0.5332, 0.655], ["O", 0.1031, 0.2696, 0.2444], ["Pr", 0.8172, 0.3085, 0.6124], ["Pr", 0.6399, 0.1308, 0.0365], ["O", 0.689, 0.1492, 0.5838], ["Al", 0.3712, 0.5995, 0.5767], ["O", 0.697, 0.5545, 0.0377], ["O", 0.7915, 0.4186, 0.4427], ["Pr", 0.2433, 0.8202, 0.159], ["Pr", 0.6142, 0.5686, 0.6703], ["O", 0.3209, 0.3728, 0.8744], ["N", 0.0071, 0.7258, 0.7117], ["O", 0.7447, 0.79, 0.0441], ["Pr", 0.0459, 0.1031, 0.101], ["Al", 0.6405, 0.2602, 0.8128], ["O", 0.9644, 0.2291, 0.4855], ["O", 0.1721, 0.8118, 0.3945], ["Al", 0.071, 0.5826, 0.9409], ["O", 0.0455, 0.8924, 0.1294], ["N", 0.7339, 0.6548, 0.4005], ["O", 0.4592, 0.7289, 0.5975], ["Al", 0.6714, 0.5055, 0.3955], ["Al", 0.1941, 0.9439, 0.4763], ["Pr", 0.8598, 0.4074, 0.9947], ["Al", 0.1656, 0.7152, 0.7245], ["Al", 0.7563, 0.8183, 0.4156], ["Al", 0.9634, 0.859, 0.6354], ["O", 0.9897, 0.2038, 0.7093], ["O", 0.0902, 0.9354, 0.5895], ["O", 0.9082, 0.4456, 0.1882], ["Pr", 0.302, 0.2126, 0.2903], ["Al", 0.3316, 0.0944, 0.037], ["O", 0.5988, 0.3573, 0.7051], ["O", 0.458, 0.0133, 0.0594], ["Pr", 0.8265, 0.2932, 0.2805], ["O", 0.3274, 0.7788, 0.9888], ["N", 0.4519, 0.471, 0.0665], ["O", 0.7926, 0.6792, 0.8413], ["O", 0.1506, 0.0582, 0.3872], ["Al", 0.589, 0.5062, 0.1374], ["Pr", 0.515, 0.0737, 0.4812], ["O", 0.1815, 0.6272, 0.8472], ["O", 0.9745, 0.5077, 0.8446], ["O", 0.5169, 0.6128, 0.2249], ["Pr", 0.4452, 0.8951, 0.8911], ["O", 0.6355, 0.9864, 0.176], ["O", 0.1684, 0.2799, 0.4579], ["Pr", 0.3971, 0.3302, 0.6892], ["Pr", 0.5157, 0.7368, 0.387], ["O", 0.4637, 0.0958, 0.2949], ["O", 0.7623, 0.264, 0.0988], ["O", 0.3144, 0.0611, 0.8933], ["O", 0.2247, 0.6612, 0.5953], ["N", 0.8087, 0.8496, 0.2699]]}, "run_times": ["r²SCAN and HSE06 on the channel's crystal in our DFT code (8 atoms): 8 s on 16 vCPUs (Intel Xeon).", "melt, quench and vibrations of the glass with PET-MAD, 6 runs (107 atoms): 2,392 to 2,461 s each on 4 vCPUs (AMD EPYC).", "r²SCAN relaxation of the glass in our DFT code, 6 runs (107 atoms): 194 to 484 s each on 16 vCPUs (AMD EPYC, Intel Xeon).", "levels of the glass in our DFT code, once with HSE06 and twice with dielectric-dependent PBE0, 6 runs (107 atoms): 194 to 352 s each on 16 vCPUs (AMD EPYC).", "melt and quench of the insulator on the channel with PET-MAD, 10 runs (281 atoms): 1,288 to 14,490 s each on 16 vCPUs (AMD EPYC).", "r²SCAN relaxation of the stack in our DFT code, 10 runs (377 atoms): 204 to 873 s each on 16 vCPUs (AMD EPYC, Intel Xeon)."]}